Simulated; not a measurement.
{"formula": "GaS", "space_group": "R3m", "property": "Pockels effect", "method": {"name": "r²SCAN perturbation theory for χ⁽²⁾, the Raman tensors and the Born charges, and r²SCAN+rVV10 finite displacements for the vibrations at Γ, in a clamped cell at 0 K and at low optical frequency", "program": "The DFT code, with our own scripts for combining those by Veithen, Gonze and Ghosez's formula", "known_error": "In our tests on ten bulk crystals with gaps over 1.5 eV in r²SCAN, a main entry was typically 16% from the measured one and 0.6 to 1.3 times it, but three or four times off against films of AlN and GaN, and other entries were rougher."}, "notes": ["r is in Voigt's notation, with x along a and z along c. Symmetry gives the entries that aren't listed, and all change sign in the inverted crystal.", "Each largest value is over all polarisations of the light and directions of the field. The field's sense, which isn't given, is the one that makes r positive, and its parts' signs follow that.", "A field E changes the refractive index n by −n³rE/2.", "The remaining notes are on the crystal's structure and ground state.", "The gap in r²SCAN+rVV10 is typically 20 to 30% too narrow, by our tests."], "structure": {"cell": {"a": 3.58, "c": 23.282}, "sites": [["Ga", "3a", 0, 0, 0], ["Ga", "3a", 0, 0, 0.1047], ["S", "3a", 0, 0, 0.2874], ["S", "3a", 0, 0, 0.484]], "relaxed_in": "r²SCAN+rVV10", "starting_structure": "a calculated one from the Alexandria database"}, "values": {"largest_r_pm_per_V": 1.86, "largest_n3r_pm_per_V": 30.1, "largest_n3r_over_the_permittivity_along_the_field_pm_per_V": 3.21, "of_the_largest_r": {"light_polarised": "at θ = 86° from z and φ = 30° from x", "field": "at θ = 87° from z and φ = 30° from x", "electrons_part_pm_per_V": 1.91, "ions_part_pm_per_V": -0.04, "clamped_permittivity_along_the_field": 9.44, "vibrations_that_give_most": [{"frequency_cm-1": 296, "part_pm_per_V": -0.1, "kinetic_energy": "69% on S and 31% on Ga"}, {"frequency_cm-1": 293, "part_pm_per_V": 0.05, "kinetic_energy": "72% on S and 28% on Ga"}]}, "of_the_largest_n3r_over_the_permittivity": {"light_polarised": "at θ = 87° from z and φ = 30° from x", "field": "at θ = 72° from z and φ = 30° from x", "refractive_index": 2.53, "r_pm_per_V": 1.8, "electrons_part_pm_per_V": 1.84, "ions_part_pm_per_V": -0.04, "clamped_permittivity_along_the_field": 9.08, "vibrations_that_give_most": [{"frequency_cm-1": 296, "part_pm_per_V": -0.09, "kinetic_energy": "69% on S and 31% on Ga"}, {"frequency_cm-1": 293, "part_pm_per_V": 0.04, "kinetic_energy": "72% on S and 28% on Ga"}]}, "r_pm_per_V": {"r22": -1.85, "r33": 0.33, "r51": 0.13, "r13": 0.1}, "electrons_parts_pm_per_V": {"r22": -1.9, "r33": 0.27, "r51": 0.1, "r13": 0.07}, "ions_parts_pm_per_V": {"r22": 0.05, "r33": 0.06, "r51": 0.04, "r13": 0.03}, "refractive_indices_for_light_polarised": {"across c": 2.531, "along c": 2.214}}, "measured": ["Measured on GaS (beta, hexagonal layered, P63/mmc): refractive index 2.79 (single crystal, at 570 nm, in the basal plane, 300 K, optical transmission and reflection).", "Measured on GaS (P63/mmc): refractive index 2.715 (at 633 nm).", "Measured on GaS (beta, hexagonal layered, P63/mmc): refractive index 2.65 (single crystal, at 1000 nm, in the basal plane, 300 K, optical transmission and reflection)."], "ground_state": {"method": "r²SCAN+rVV10", "program": "dft", "energy_above_hull_meV_per_atom": 0, "magnetic_order": "none"}, "notes_on_the_results": {"notes": ["The electrons' response keeps r²SCAN's own gap, which is about 2.3 eV on its k-mesh, though a mesh can miss the band edges. The cell is clamped, as above its acoustic resonances, so the part that a piezoelectric strain adds is left out.", "The product n³r is largest for about the same light and field as r."]}, "run_times": {"this_property": ["r²SCAN DFPT Raman tensors and χ⁽²⁾ with their ground state (4 atoms, 100 k-points, 1,372-point k-mesh for the density and further k-points of its own for the field's response): 60 s on 16 vCPUs (AMD EPYC).", "r²SCAN+rVV10 finite-difference Γ-point phonons with their ground state (4 atoms, 242 k-points): 13 s on 16 vCPUs (AMD EPYC).", "r²SCAN DFPT permittivity and Born charges with their ground state (4 atoms, 242 k-points, 512-point k-mesh for the density and further k-points of its own for the field's response): 40 s on 4 vCPUs (AMD EPYC).", "Together these used 22 vCPU-minutes."]}}